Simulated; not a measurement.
{"formula": "Tb2RuB6", "space_group": "Pbam", "property": "electric field gradients and quadrupole couplings", "method": {"name": "r²SCAN", "program": "our DFT code", "known_error": "In our tests on 74 crystals, 83 quadrupole couplings of various elements lay typically 10% from the measured ones, and within 25% four times in five, though small ones can be far off."}, "notes": ["The gradients are for atoms at rest. Vzz is the tensor's principal value of largest size. A coupling is the size of eQVzz/h, for the isotope's tabulated quadrupole moment Q (Stone, IAEA, INDC(NDS)-0833, 2021). A site's number counts its element's sites in the structure's order.", "In our tests on five metals of lanthanides with 4f in the core, each relaxed in both codes, our DFT code's and VASP's gradients at atoms other than the lanthanide and Pt differed by up to a quarter, and small ones and their asymmetries by more.", "Any hyperfine field from the 4f moments of Tb is left out.", "The remaining notes are on the crystal's structure and ground state.", "Tb is calculated as trivalent, with its 4f electrons held in the core, so their moment and levels are left out. Its PAW file is pslibrary's, regenerated with an added f projector that was set by agreement with VASP."], "caution": "Some of these results are doubtful; see the notes after them.", "values": {"sites": {"Tb1": {"Vzz_1e21_V_per_m2": null}, "Tb2": {"Vzz_1e21_V_per_m2": null}, "Ru": {"Vzz_1e21_V_per_m2": -3.1, "asymmetry": 0.28, "isotope": "101Ru", "quadrupole_coupling_size_MHz": 34.5, "highest_NQR_line_MHz": 10.2}, "B1": {"Vzz_1e21_V_per_m2": 0.5, "asymmetry": 0.58, "Vzz_axis": "along c", "isotope": "11B", "quadrupole_coupling_size_MHz": 0.489, "highest_NQR_line_MHz": 0.258}, "B2": {"Vzz_1e21_V_per_m2": 0.79, "asymmetry": 0.25, "Vzz_axis": "along c", "isotope": "11B", "quadrupole_coupling_size_MHz": 0.777, "highest_NQR_line_MHz": 0.393}, "B3": {"Vzz_1e21_V_per_m2": 1.0, "asymmetry": 0.02, "Vzz_axis": "at 66° to its shortest bond (to B)", "isotope": "11B", "quadrupole_coupling_size_MHz": 0.978, "highest_NQR_line_MHz": 0.489}, "B4": {"Vzz_1e21_V_per_m2": 1.06, "asymmetry": 0.46, "Vzz_axis": "along c", "isotope": "11B", "quadrupole_coupling_size_MHz": 1.04, "highest_NQR_line_MHz": 0.54}, "B5": {"Vzz_1e21_V_per_m2": 0.76, "asymmetry": 0.99, "isotope": "11B", "quadrupole_coupling_size_MHz": 0.747, "highest_NQR_line_MHz": 0.43}, "B6": {"Vzz_1e21_V_per_m2": 0.73, "asymmetry": 0.23, "Vzz_axis": "along c", "isotope": "11B", "quadrupole_coupling_size_MHz": 0.718, "highest_NQR_line_MHz": 0.362}}}, "structure": {"cell": {"a": 9.169, "b": 11.527, "c": 3.676}, "sites": [["Tb", "4g", 0.056, 0.1272, 0], ["Tb", "4g", 0.1766, 0.4138, 0], ["Ru", "4g", 0.1379, 0.6786, 0], ["B", "4h", 0.0152, 0.2871, 0.5], ["B", "4h", 0.054, 0.5677, 0.5], ["B", "4h", 0.1129, 0.9687, 0.5], ["B", "4h", 0.1327, 0.814, 0.5], ["B", "4h", 0.2099, 0.2328, 0.5], ["B", "4h", 0.2468, 0.5802, 0.5]], "relaxed_in": "r²SCAN", "starting_structure": "a calculated one from the Materials Project"}, "ground_state": {"method": "r²SCAN", "program": "our DFT code", "energy_above_hull_meV_per_atom": 0, "magnetic_order_without_4f_moments": "none"}, "notes_on_the_results": {"notes": ["In 10²¹ V/m², Vzz comes out as −3.75 (asymmetry 0.52) at Tb1 and −6.35 (asymmetry 0.19) at Tb2. That isn't given as a value, since the 4f electrons are frozen as a round shell, which leaves out their own gradient.", "By Löwdin's projections, B2's p orbital along the axis of Vzz holds 0.83 electrons, and the two across it 0.86 each on average; B3's p orbital along the axis of Vzz holds 0.76 electrons, and the two across it 0.91 each on average; B4's p orbital along the axis of Vzz holds 0.81 electrons, and the two across it 0.87 each on average. These counts move charge from anions to cations, so they compare only between sites with like neighbours, and to about 0.03 electron. In our tests an imbalance of under 0.2 electron followed the gradient poorly.", "At Ru, a coarser mesh of k-points may change the gradient by up to a quarter, or by 0.04 × 10²¹ V/m² where it is small.", "Where the asymmetry is near 1, Vzz's sign and axis say little."]}, "run_times": {"this_property": ["Our DFT code, r²SCAN single point with electric field gradients, 2 runs (36 atoms): 13 s (144 k-points) and 20 s (240 k-points) on 16 vCPUs (AMD EPYC).", "Our DFT code, r²SCAN single point (36 atoms, 240 k-points): 35 s on 16 vCPUs (AMD EPYC).", "Together these used 18 vCPU-minutes."]}}